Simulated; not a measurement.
{"formula": "Cs3Pr2PmSe6", "space_group": "C2/m", "property": "band gap", "method": {"name": "HSE06, without phonons or spin–orbit coupling", "program": "our DFT code", "known_error": "In our tests on six semiconductors with 4f electrons in the core, HSE06's gap was narrower than the measured one, mostly an edge of absorption, by 0.35 eV on average and by up to 0.6."}, "notes": ["HSE06's band edges were sought on its k-mesh, at points where the ground state's bands lie at or near their edges, and where its own levels pointed to a narrower gap. So a place that symmetry doesn't fix is usually taken from those bands, and is only rough.", "Real 4f levels can lie within the gap, and absorb light below it.", "Coordinates of k are in the reciprocal axes of the conventional cell.", "The remaining notes are on the crystal's structure and ground state.", "Pr and Pm are calculated as trivalent, with their 4f electrons held in the core, so those moments and levels are left out. Their PAW files are pslibrary's, regenerated with an added f projector that was set by agreement with VASP."], "structure": {"cell": {"a": 7.557, "b": 13.088, "c": 8.715, "beta": 106.8}, "sites": [["Cs", "2a", 0, 0, 0], ["Cs", "4g", 0, 0.3325, 0], ["Pr", "4h", 0, 0.1666, 0.5], ["Pm", "2d", 0, 0.5, 0.5], ["Se", "4i", 0.2348, 0, 0.6932], ["Se", "8j", 0.2291, 0.3352, 0.6928]], "relaxed_in": "r²SCAN+rVV10", "starting_structure": "a calculated one from the Alexandria database"}, "values": {"band_gap_eV": 2.57, "gap_type": "indirect", "valence_top_at": "Γ", "conduction_bottom_at": "zone-boundary point k = (0, 1, 0)", "least_direct_gap_eV": 2.93, "least_direct_gap_at": "near k = (0.5, 0.39, −0.5)"}, "ground_state": {"method": "r²SCAN+rVV10", "program": "our DFT code", "energy_above_hull_meV_per_atom": 2, "band_gap_eV": 2.09, "magnetic_order_without_4f_moments": "none"}, "run_times": {"this_property": ["Our DFT code, HSE06 single point with band energies (12 atoms, 3×3×3 k-mesh, bands at 7 k-points): 5.6 min on 16 vCPUs (Intel Xeon)."]}}